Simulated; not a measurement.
{"reaction": "CoCl2(SMe2) → CoCl2 + Me2S", "what": "Loss of SMe2 from dichloro(dimethyl sulfide)cobalt as a neutral molecule, in the gas", "ligands": {"SMe2": "dimethyl sulfide"}, "about": "Each species is calculated as one uncharged molecule in vacuum, in its lowest form found, whatever its form in a real solid, liquid or vapour. Molecules are chosen to fill series, and some have never been made.", "series": ["Loss of SMe2 from MCl2(SMe2) as a neutral molecule, in the gas", "Loss of L from CoCl2L as a neutral molecule, in the gas"], "method": {"program": "The DFT code, in Gaussian basis sets, with all electrons and scalar relativity (X2C).", "structures": "Shapes, conformers and spins were searched with the learned potential OrbMol-v2. The lowest few of each spin were then relaxed in PBE0-D3(BJ), which also gave the harmonic vibrations. That used x2c-TZVPPall on C and H, and the energies' basis on other atoms.", "energies": "Single points on those structures, each with a search for lower electronic states, in x2c-TZVPPall (quadruple zeta from K on) with added diffuse functions, and with no counterpoise correction. Open shells are unrestricted, and so is a singlet where that lowers it. Each species has the spin that is lowest in ωB97M-V, which is the main method. ωB97M(2) is a double hybrid. Its second-order term can fail badly for a partly filled d shell, above all in the first row.", "CCSD(T)": "On restricted Hartree–Fock orbitals, in x2c-TZVPPall, plus MP2's change on going to x2c-QZVPPall with added diffuse functions. Hf to Hg instead have cc-pwCVTZ-PP and cc-pwCVQZ-PP, with core potentials. The valence is correlated, with any shells just under it, and the rest is frozen. It isn't extrapolated to a complete basis.", "thermal_terms": "An ideal gas at 1 bar, of rigid rotors with PBE0-D3(BJ)'s unscaled harmonic vibrations. The entropy of modes under about 100 cm⁻¹ is damped by Grimme's formula. Only one conformer counts, so entropies and free energies of floppy molecules are rough. All the methods share these terms, and the spin–orbit shift.", "charges_and_bond_orders": "Intrinsic charges and spin populations come from the DFT code's own form of intrinsic atomic orbitals, and bond orders are Wiberg–Mayer indices in similar orbitals.", "spin_orbit_coupling": "Only degenerate radicals' first-order lowering is counted, from their PBE0 orbitals, or for a free atom from the DFT code's built-in PBE atom."}, "check_against_measurements": "On 25 measured binding enthalpies of neutral ligands (mostly CO on transition metals, and amines and ethers on group 13), ωB97M-V is off by a mean of 13 kJ/mol (12%), and misses the marks that were set beforehand. Its changes between like molecules are 52% off, and 23 of the 27 clear ones have the right sign. The other methods' mean errors are PBE0-D3(BJ) 14% (a miss), r²SCAN-D4 17% (a miss), ωB97M(2) 27% (a miss), CCSD(T) 9.9% on 18. CCSD(T)'s leaves out 2 cases with a free Cu atom or opposed spins, withheld by a rule made after this check showed that such values can be far off.", "check_of_the_search": "Of 139 random reactions that were searched again, with 2.5 times the effort and other random starts, 0 of 263 species and 2 of 32 saddles came out over 4 kJ/mol lower. The largest fall in a barrier was 41 kJ/mol (13%). The reaction enthalpies moved by a mean of 0.1 kJ/mol (0.04%). That leaves out 1 whose repeat hadn't ended.", "products_less_reactants": {"enthalpy_at_298_K_kJ_per_mol": {"ωB97M-V": 87.6, "PBE0-D3(BJ)": 96.1, "r²SCAN-D4": 98.9, "ωB97M(2)": 92.1, "CCSD(T)": 91.4}, "agreement": "The 5 values agree on its sign. They span 11 kJ/mol, or 13% of ωB97M-V's.", "its_parts_kJ_per_mol": {"ωB97M-V electronic energy": 97.9, "spin–orbit shift": -6.2, "PBE0-D3(BJ) zero-point energy": -4.5, "heating to 298 K": 0.4}, "PBE0-D3(BJ)_entropy_at_298_K_J_per_mol_K": 125, "ωB97M-V_Gibbs_energy_at_1_bar_kJ_per_mol": {"298 K": 50, "500 K": 24, "700 K": -3}, "D3(BJ)_dispersion's_part_of_PBE0's_value_kJ_per_mol": 14.3}, "the_broken_bond_in_PBE0-D3(BJ)": {"ligand": "SMe2", "distances_Å": {"Co–S": 2.37}, "bond_order": 0.36, "relaxed_force_constant_N_per_m": 81, "ligand's_intrinsic_charge_e": 0.19, "ligand's_Bader_charge_e": 0.18, "electronic_energy_to_part_the_unrelaxed_fragments_kJ_per_mol": 124, "their_relaxation_afterwards_kJ_per_mol": {"the rest": -16, "the ligand": -2}}, "ceilings_on_the_rate": {"method": "A rough ceiling, as no path was searched: the equilibrium constant, times the rate at which the two products would rejoin if every collision of hard spheres 5 Å across did so, and at most kT/h. A barrier to rejoining, a change of spin or the need to line up makes the real rate lower, perhaps by powers of ten. It's the forward rate alone, in the high-pressure limit, so a small molecule at a reactor's pressure can be far slower, and a surface far faster. The rates aren't checked against measurements, and an error of 10 kJ/mol changes one 8-fold at 300 °C. The methods share their entropies, whose error can be tenfold too, and isn't in the spread.", "200 °C": {"log10_of_the_rate_per_s": {"ωB97M-V": 6.8, "PBE0-D3(BJ)": 5.8, "r²SCAN-D4": 5.5, "ωB97M(2)": 6.3, "CCSD(T)": 6.3}, "spread_across_methods_in_powers_of_ten": 1.2, "in_ωB97M-V": {"set_by": "the products' parting", "ΔH_kJ_per_mol": 87, "log10_of_the_prefactor_of_exp(−ΔH/RT)_per_s": 16.3}}, "300 °C": {"log10_of_the_rate_per_s": {"ωB97M-V": 8.5, "PBE0-D3(BJ)": 7.7, "r²SCAN-D4": 7.4, "ωB97M(2)": 8.1, "CCSD(T)": 8.1}, "spread_across_methods_in_powers_of_ten": 1.0, "in_ωB97M-V": {"set_by": "the products' parting", "ΔH_kJ_per_mol": 86, "log10_of_the_prefactor_of_exp(−ΔH/RT)_per_s": 16.3}}, "400 °C": {"log10_of_the_rate_per_s": {"ωB97M-V": 9.7, "PBE0-D3(BJ)": 9.0, "r²SCAN-D4": 8.8, "ωB97M(2)": 9.3, "CCSD(T)": 9.4}, "spread_across_methods_in_powers_of_ten": 0.9, "in_ωB97M-V": {"set_by": "the products' parting", "ΔH_kJ_per_mol": 85, "log10_of_the_prefactor_of_exp(−ΔH/RT)_per_s": 16.2}}}, "species": [{"species": "CoCl2(SMe2)", "name": "dichloro(dimethyl sulfide)cobalt", "formula": "C2H6Cl2CoS", "spin": "quartet", "⟨S²⟩_in_ωB97M-V": 3.76, "spins_tried": ["doublet", "quartet"], "electronic_energies_of_other_low_spins_over_this_one_kJ_per_mol": {"broken-symmetry doublet (a mixture of spins, with ⟨S²⟩ = 1.26 in ωB97M-V)": {"ωB97M-V": 73.3, "PBE0-D3(BJ)": 71.7, "r²SCAN-D4": 42.8, "ωB97M(2)": 47.9}}, "starts_relaxed": {"by the learned potential": 46, "by DFT, until clearly higher": 3}, "in_PBE0-D3(BJ)": {"bonds_to_the_centre": [{"ligand": "Cl", "count": 2, "distances_Å": {"Co–Cl": 2.151}, "bond_order": 0.55, "relaxed_force_constant_N_per_m": 202, "ligand's_intrinsic_charge_e": -0.66}, {"ligand": "SMe2", "count": 1, "distances_Å": {"Co–S": 2.37}, "bond_order": 0.36, "relaxed_force_constant_N_per_m": 81, "ligand's_intrinsic_charge_e": 0.19}], "angles_degrees": {"Cl–Co–Cl": [151], "Cl–Co–S": [102, 107]}, "centre's_charge_e": {"intrinsic": 1.13, "Bader": 1.11}, "centre's_intrinsic_spin_population": 2.68, "dipole_moment_D": 5.93, "highest_filled_level_eV": -7.47, "orbital_gap_eV": 4.72, "zero_point_energy_kJ_per_mol": 209.5, "entropy_at_298_K_J_per_mol_K": 445, "strongest_harmonic_infrared_bands_[cm⁻¹,km/mol]": [[331, 17], [447, 103], [1059, 15], [1460, 42], [3067, 15]], "atoms_Å": "Co 0.000 0.000 0.000; Cl -0.157 0.179 2.138; Cl -0.821 -0.574 -1.894; C 2.703 -0.190 -1.933; S 2.270 0.576 -0.367; C 3.141 -0.474 0.802; H 2.424 -1.242 -1.936; H 2.136 0.328 -2.704; H 3.771 -0.068 -2.108; H 2.881 -1.520 0.649; H 2.821 -0.163 1.795; H 4.214 -0.325 0.688"}}, {"species": "CoCl2", "name": "cobalt dichloride", "formula": "Cl2Co", "spin": "quartet", "⟨S²⟩_in_ωB97M-V": 3.762, "spins_tried": ["doublet", "quartet"], "starts_relaxed": {"by the learned potential": 14, "by DFT, until clearly higher": 7}, "in_PBE0-D3(BJ)": {"bonds_to_the_centre": [{"ligand": "Cl", "count": 2, "distances_Å": {"Co–Cl": 2.078}, "bond_order": 0.7, "relaxed_force_constant_N_per_m": 259, "ligand's_intrinsic_charge_e": -0.57}], "angles_degrees": {"Cl–Co–Cl": [180]}, "centre's_charge_e": {"intrinsic": 1.14, "Bader": 1.13}, "centre's_intrinsic_spin_population": 2.72, "dipole_moment_D": 0.0, "highest_filled_level_eV": -8.91, "orbital_gap_eV": 5.1, "zero_point_energy_kJ_per_mol": 6.2, "entropy_at_298_K_J_per_mol_K": 286, "strongest_harmonic_infrared_bands_[cm⁻¹,km/mol]": [[517, 136]], "atoms_Å": "Co 0.000 0.000 0.000; Cl 1.914 -0.269 0.765; Cl -1.914 0.269 -0.765"}}, {"species": "Me2S", "name": "dimethyl sulfide", "formula": "C2H6S", "smiles": "CSC", "spin": "singlet"}], "run_times": ["search over shapes, conformers and spins, with the learned potential OrbMol-v2, 3 runs (3 to 12 atoms): 10 to 87 s each on 4 vCPUs (AMD EPYC).", "PBE0-D3(BJ) relaxations and vibrations, in the DFT code (12 atoms): 1,039 s on 8 vCPUs (AMD EPYC).", "single points in four functionals, with PBE0's charges and bond orders, in the DFT code, 2 runs (12 atoms): 291 to 308 s each on 8 vCPUs (AMD EPYC).", "PBE0-D3(BJ) relaxations and vibrations, in the DFT code, 2 runs (3 to 9 atoms): 12 to 777 s each on 4 vCPUs (AMD EPYC).", "single points in four functionals, with PBE0's charges and bond orders, in the DFT code, 2 runs (3 to 9 atoms): 29 to 56 s each on 4 vCPUs (AMD EPYC).", "CCSD(T) in a triple-zeta basis, and MP2 in a quadruple-zeta one, in the DFT code, in which at least one calculation stopped for want of memory (12 atoms): 1,942 s on 16 vCPUs (AMD EPYC).", "CCSD(T) in a triple-zeta basis, and MP2 in a quadruple-zeta one, in the DFT code (12 atoms): 3,281 s on 32 vCPUs (AMD EPYC).", "CCSD(T) in a triple-zeta basis, and MP2 in a quadruple-zeta one, in the DFT code (3 atoms): 91 s on 4 vCPUs (AMD EPYC).", "CCSD(T) in a triple-zeta basis, and MP2 in a quadruple-zeta one, in the DFT code (9 atoms): 10 s on 8 vCPUs (AMD EPYC).", "PBE0-D3(BJ) single points of the two unrelaxed fragments, in the DFT code (3 atoms): 18 s on 4 vCPUs (AMD EPYC)."]}